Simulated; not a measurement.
{"material": "amorphous Zn₀.₆Y₀.₄O₁.₂ on monolayer WS₂", "family": "amorphous insulators on monolayer channels", "design": {"channel": "WS2", "host": "Zn", "guest": "Y", "share": 0.4, "nitrogen": 0}, "what": "one periodic stack of amorphous Zn₀.₆Y₀.₄O₁.₂ and monolayer WS₂, with two interfaces", "formula": "W12Y24Zn36H8O76S24", "method": "A stack is periodic, with one perfect trigonal prismatic sheet of 12 formula units between the two faces of a film of the insulator. The film was melted and quenched alone by the learned potential PET-MAD, with every mass set to 25 u, and four hydrogens on each face, which extra anions balance (two H₂O in an oxide). Restraints kept it within 21 Å, the anions apart, and each hydrogen on an anion near its face. That potential, with D3's dispersion, laid the sheet on the film and set the stack's height. Then r²SCAN+rVV10 relaxed its atoms for up to about eight steps at Γ, and r²SCAN at one other k-point lined up the sheet and the film's middle by the potentials at their atoms. The insulator's edges are medians over 6 cells of the glass alone, which PET-MAD quenched and r²SCAN relaxed. They are from PBE0 with 1/ε∞ of exact exchange, in one snapshot of PET-MAD's zero-point and 300 K vibrations. The sheet is cut from the 2H crystal, as r²SCAN+rVV10 relaxes that. Its edges are the free sheet's in HSE06, each moved as spin–orbit coupling moves r²SCAN's. The code is our DFT code, but for the crystal, the spin–orbit shifts and the glass's ε∞, which are VASP's.", "check_against_measurements": {"summary": "This method failed its check, against 20 barriers for holes by photoemission on MoS₂ and WS₂ of one or more layers. A change of insulator was 1.31 eV off (root mean square), where 0.5 was allowed and predicting no change gives 1.28. The values were 1.0 eV off, and the worst, one each of TiO₂ and ZnO, 2.5 eV. Three changes of channel on silica were 0.95 eV off, against 0.57. Six conduction edges by internal photoemission were from 0.4 eV too low to 1.4 eV too high. These figures are from before hydrogen was tethered to the anions in the melt. The channel's gap, which the barrier for electrons subtracts, is unchecked, as are the density, the permittivity and the bonds.", "properties": {}}, "caveats": ["The barriers rest on the dipoles of the film's faces, which the potential and the assumed amount of hydrogen set, and the standard errors leave that out. The potential feels no long-range field, and nothing keeps a film unpolarised. So a stack's barriers are for the film's middle, between faces whose own can differ by 2 eV. An insulator that is grown on a sheet may meet it quite differently, and its screening of the sheet's gap isn't included.", "A stack has a gap if r²SCAN gives it over 0.3 eV at its one k-point. The others are averaged in, and the mean is unsound if they are the majority.", "By our own rule, a cell is partly crystallised if its cations' strongest Bragg peak is over half a perfect crystal's. Glassy ones have 0.15 to 0.4 of it, and some lie between.", "The hybrid's gaps of these glasses can miss those of real films by about 2 eV either way. Silica's is 9.9 eV against a measured 8.9 (Afanas'ev and Stesmans, 2000).", "The quick quench leaves defects in some films, such as molecules of water, or silicon with under four anions."], "this_stack": {"electron_barrier_ev": 1.239, "hole_barrier_ev": 0.865, "r2scan_gap_at_one_k_point_ev": 1.919}, "mean_of_all_stacks": {"electron_barrier_ev": 1.341, "hole_barrier_ev": 0.764, "percent_with_a_gap": 100.0}, "partly_crystallised": false, "strongest_bragg_peak_of_the_cations": 0.179, "closest_pair_across_without_hydrogen": {"atoms": "S–O", "angstrom": 2.86}, "hydrogens_on_no_anion": 0, "oxygens_with_two_or_more_hydrogens": 0, "quench_ps": 15.9, "structure_from_learned_potential": {"lattice_angstrom": [[10.97, 0.0, 0.0], [-5.485, 9.5, 0.0], [0.0, 0.0, 25.649]], "sites_fractional": [["W", 0.1531, 0.6577, 0.0536], ["S", 0.8189, 0.325, 0.992], ["S", 0.8192, 0.3238, 0.114], ["W", 0.3193, 0.9899, 0.0541], ["S", 0.9865, 0.6572, 0.9925], ["S", 0.9881, 0.6584, 0.1152], ["W", 0.1532, 0.1562, 0.0524], ["S", 0.8195, 0.8213, 0.9921], ["S", 0.8202, 0.8251, 0.1149], ["W", 0.3198, 0.4906, 0.0536], ["S", 0.9844, 0.1555, 0.9924], ["S", 0.9865, 0.1584, 0.1122], ["W", 0.4864, 0.8235, 0.0532], ["S", 0.1539, 0.4914, 0.9924], ["S", 0.1524, 0.49, 0.1143], ["W", 0.486, 0.3239, 0.055], ["S", 0.1533, 0.9889, 0.9924], ["S", 0.1529, 0.9922, 0.1144], ["W", 0.653, 0.6576, 0.0545], ["S", 0.3215, 0.3248, 0.9926], ["S", 0.3163, 0.322, 0.114], ["W", 0.819, 0.9887, 0.0525], ["S", 0.487, 0.6566, 0.9927], ["S", 0.4856, 0.6577, 0.115], ["W", 0.6534, 0.158, 0.0532], ["S", 0.3199, 0.8242, 0.9925], ["S", 0.321, 0.8241, 0.1147], ["W", 0.8212, 0.4918, 0.0542], ["S", 0.4849, 0.1581, 0.9939], ["S", 0.4869, 0.1568, 0.1152], ["W", 0.9867, 0.8234, 0.0537], ["S", 0.6532, 0.4904, 0.9952], ["S", 0.6536, 0.491, 0.1158], ["W", 0.9857, 0.3253, 0.0527], ["S", 0.6529, 0.9909, 0.9917], ["S", 0.6551, 0.991, 0.1127], ["O", 0.8685, 0.6484, 0.4086], ["O", 0.0146, 0.8735, 0.5994], ["Zn", 0.3339, 0.112, 0.57], ["Zn", 0.2631, 0.7099, 0.8015], ["Zn", 0.8294, 0.5221, 0.4663], ["O", 0.1847, 0.415, 0.7937], ["O", 0.0718, 0.2765, 0.8864], ["O", 0.9516, 0.4431, 0.4755], ["O", 0.63, 0.3935, 0.4509], ["Y", 0.7241, 0.3659, 0.8464], ["O", 0.8847, 0.2887, 0.2234], ["O", 0.976, 0.0744, 0.6727], ["O", 0.4185, 0.8693, 0.2999], ["Y", 0.3277, 0.1822, 0.2548], ["Zn", 0.1898, 0.5454, 0.6186], ["O", 0.8562, 0.1541, 0.5934], ["Y", 0.8256, 0.2223, 0.5169], ["O", 0.7385, 0.7966, 0.6722], ["O", 0.7455, 0.789, 0.268], ["Y", 0.989, 0.8302, 0.2559], ["Y", 0.6297, 0.576, 0.4009], ["Zn", 0.8886, 0.5658, 0.3429], ["O", 0.2081, 0.8338, 0.6725], ["Zn", 0.5653, 0.3271, 0.5213], ["O", 0.5291, 0.9903, 0.6411], ["O", 0.3117, 0.6812, 0.5092], ["O", 0.8562, 0.6006, 0.2388], ["Zn", 0.0376, 0.118, 0.4749], ["Zn", 0.4199, 0.2607, 0.7575], ["Zn", 0.5668, 0.8208, 0.805], ["Y", 0.8546, 0.0995, 0.8621], ["O", 0.1457, 0.0629, 0.431], ["O", 0.7087, 0.8829, 0.867], ["O", 0.1013, 0.4276, 0.6792], ["Zn", 0.1886, 0.2629, 0.8274], ["O", 0.3228, 0.2161, 0.338], ["Zn", 0.039, 0.4163, 0.8333], ["Zn", 0.1239, 0.1372, 0.3641], ["O", 0.8064, 0.6165, 0.5322], ["Zn", 0.1076, 0.6166, 0.5092], ["O", 0.2964, 0.9038, 0.4133], ["O", 0.9788, 0.8056, 0.8555], ["O", 0.4443, 0.4072, 0.2181], ["Zn", 0.9355, 0.4782, 0.2491], ["O", 0.0721, 0.6097, 0.7705], ["O", 0.1985, 0.2993, 0.2662], ["Zn", 0.7598, 0.9606, 0.2367], ["O", 0.7296, 0.8083, 0.3876], ["Y", 0.8477, 0.9411, 0.6014], ["O", 0.5911, 0.1391, 0.8816], ["O", 0.5587, 0.2447, 0.2508], ["O", 0.8071, 0.2684, 0.6879], ["O", 0.6242, 0.0149, 0.5159], ["O", 0.3925, 0.1496, 0.4991], ["O", 0.3669, 0.5566, 0.6331], ["Y", 0.1468, 0.0174, 0.6699], ["O", 0.0322, 0.9597, 0.3287], ["O", 0.3037, 0.923, 0.562], ["Zn", 0.4273, 0.3967, 0.6179], ["O", 0.2982, 0.2007, 0.6228], ["O", 0.5676, 0.6597, 0.4702], ["Y", 0.4747, 0.8688, 0.5671], ["O", 0.9598, 0.0338, 0.2219], ["Y", 0.7495, 0.7076, 0.854], ["Zn", 0.0706, 0.3882, 0.4325], ["O", 0.8807, 0.5701, 0.6865], ["O", 0.9986, 0.8717, 0.7352], ["O", 0.9898, 0.0732, 0.8064], ["O", 0.4658, 0.4308, 0.542], ["Y", 0.3085, 0.51, 0.7253], ["O", 0.6455, 0.9818, 0.7562], ["Zn", 0.632, 0.6233, 0.5359], ["O", 0.5857, 0.1694, 0.3748], ["O", 0.3997, 0.7055, 0.8483], ["Zn", 0.3357, 0.7408, 0.4321], ["O", 0.2492, 0.5489, 0.4081], ["O", 0.4952, 0.5855, 0.322], ["Y", 0.3426, 0.4872, 0.4851], ["Zn", 0.9604, 0.8159, 0.5236], ["Y", 0.8133, 0.5152, 0.6057], ["O", 0.6762, 0.4866, 0.3313], ["Zn", 0.026, 0.2543, 0.2428], ["Zn", 0.7166, 0.1809, 0.7536], ["O", 0.3021, 0.9052, 0.8054], ["O", 0.7627, 0.0273, 0.313], ["Y", 0.4199, 0.217, 0.4162], ["Zn", 0.6886, 0.1663, 0.626], ["O", 0.1447, 0.6012, 0.2454], ["O", 0.6287, 0.7846, 0.5713], ["Y", 0.0717, 0.8422, 0.3969], ["O", 0.6267, 0.5204, 0.6351], ["O", 0.0598, 0.5882, 0.5859], ["O", 0.8436, 0.1258, 0.4434], ["O", 0.6046, 0.9865, 0.2195], ["Zn", 0.9662, 0.2394, 0.6581], ["O", 0.0623, 0.7346, 0.3214], ["Zn", 0.9759, 0.6421, 0.8307], ["Y", 0.1321, 0.9706, 0.8043], ["Zn", 0.0466, 0.729, 0.7176], ["Y", 0.5656, 0.8039, 0.3278], ["O", 0.6181, 0.482, 0.8821], ["Y", 0.4132, 0.9387, 0.7173], ["O", 0.0863, 0.7784, 0.4845], ["Y", 0.6414, 0.5559, 0.258], ["Y", 0.2871, 0.4216, 0.343], ["O", 0.8944, 0.9482, 0.5121], ["Zn", 0.232, 0.7959, 0.2744], ["O", 0.3818, 0.7281, 0.7398], ["O", 0.0552, 0.2716, 0.3691], ["Y", 0.6892, 0.894, 0.462], ["Y", 0.833, 0.9439, 0.7386], ["O", 0.3028, 0.0767, 0.7286], ["O", 0.7005, 0.3044, 0.5685], ["O", 0.4621, 0.4385, 0.7307], ["Zn", 0.6425, 0.3013, 0.3183], ["O", 0.5742, 0.2248, 0.78], ["O", 0.2121, 0.9514, 0.2411], ["O", 0.114, 0.3109, 0.4956], ["O", 0.3943, 0.4027, 0.4158], ["Zn", 0.4379, 0.0856, 0.8316], ["O", 0.6824, 0.7378, 0.7776], ["Zn", 0.6841, 0.1898, 0.2246], ["O", 0.9463, 0.489, 0.8743], ["Zn", 0.452, 0.9761, 0.3635], ["Zn", 0.1401, 0.7905, 0.6017], ["O", 0.3091, 0.1841, 0.8281], ["O", 0.5222, 0.8649, 0.404], ["Zn", 0.9563, 0.4547, 0.7167], ["Zn", 0.8522, 0.9237, 0.3366], ["Y", 0.8185, 0.1961, 0.3663], ["O", 0.7791, 0.5515, 0.7975], ["Zn", 0.2796, 0.9428, 0.4868], ["O", 0.8601, 0.3845, 0.3231], ["O", 0.8444, 0.2562, 0.8126], ["Zn", 0.5687, 0.6785, 0.6375], ["Y", 0.6949, 0.5861, 0.7239], ["H", 0.9778, 0.0483, 0.1848], ["H", 0.3644, 0.4218, 0.2209], ["H", 0.5302, 0.9478, 0.2468], ["H", 0.1804, 0.5926, 0.2122], ["H", 0.5576, 0.1123, 0.9167], ["H", 0.4118, 0.7476, 0.8822], ["H", 0.5505, 0.4472, 0.9099], ["H", 0.1199, 0.3346, 0.916]]}, "structure_after_r2scan": {"lattice_angstrom": [[10.97, 0.0, 0.0], [-5.485, 9.5, 0.0], [0.0, 0.0, 25.649]], "sites_fractional": [["W", 0.0833, 0.5985, 0.0509], ["S", 0.7514, 0.2653, 0.9901], ["S", 0.7486, 0.2629, 0.1121], ["W", 0.2501, 0.9305, 0.0514], ["S", 0.9166, 0.5979, 0.9895], ["S", 0.9176, 0.5976, 0.1126], ["W", 0.083, 0.097, 0.0512], ["S", 0.7499, 0.7621, 0.9893], ["S", 0.75, 0.7648, 0.1121], ["W", 0.2508, 0.4305, 0.0518], ["S", 0.9171, 0.0978, 0.9895], ["S", 0.9134, 0.0964, 0.111], ["W", 0.4161, 0.7629, 0.0499], ["S", 0.0849, 0.4322, 0.9909], ["S", 0.0837, 0.4317, 0.1124], ["W", 0.4163, 0.263, 0.0527], ["S", 0.0838, 0.9309, 0.9901], ["S", 0.0828, 0.9297, 0.1126], ["W", 0.5832, 0.5965, 0.0514], ["S", 0.2509, 0.2635, 0.9906], ["S", 0.2485, 0.2628, 0.1135], ["W", 0.7488, 0.9297, 0.0497], ["S", 0.4165, 0.595, 0.9895], ["S", 0.4173, 0.5984, 0.1124], ["W", 0.5827, 0.0964, 0.0507], ["S", 0.2491, 0.7646, 0.9892], ["S", 0.2511, 0.7639, 0.1121], ["W", 0.7509, 0.4317, 0.0513], ["S", 0.4158, 0.0979, 0.9902], ["S", 0.4174, 0.0956, 0.1132], ["W", 0.9169, 0.7635, 0.0511], ["S", 0.5812, 0.4275, 0.9915], ["S", 0.5854, 0.4313, 0.113], ["W", 0.917, 0.2646, 0.0512], ["S", 0.5824, 0.9304, 0.9884], ["S", 0.5819, 0.928, 0.1105], ["O", 0.8838, 0.6476, 0.4108], ["O", 0.0352, 0.8942, 0.5993], ["Zn", 0.3593, 0.1071, 0.5715], ["Zn", 0.2981, 0.7556, 0.812], ["Zn", 0.8458, 0.5258, 0.4704], ["O", 0.2225, 0.4615, 0.801], ["O", 0.0517, 0.2865, 0.8819], ["O", 0.9648, 0.4407, 0.4789], ["O", 0.6466, 0.3958, 0.4516], ["Y", 0.7527, 0.415, 0.8419], ["O", 0.9076, 0.307, 0.218], ["O", 0.9925, 0.0974, 0.6687], ["O", 0.4374, 0.8768, 0.2989], ["Y", 0.3401, 0.1899, 0.2558], ["Zn", 0.196, 0.5609, 0.6257], ["O", 0.8647, 0.1613, 0.5906], ["Y", 0.8156, 0.2179, 0.5154], ["O", 0.7579, 0.8114, 0.6721], ["O", 0.7589, 0.7959, 0.2689], ["Y", 0.0031, 0.8362, 0.2572], ["Y", 0.6449, 0.5777, 0.4019], ["Zn", 0.9031, 0.566, 0.3451], ["O", 0.2174, 0.8502, 0.6747], ["Zn", 0.5743, 0.3335, 0.5211], ["O", 0.5345, 0.9874, 0.6441], ["O", 0.3218, 0.6774, 0.5111], ["O", 0.8667, 0.6096, 0.2358], ["Zn", 0.0632, 0.1166, 0.4797], ["Zn", 0.4309, 0.2935, 0.756], ["Zn", 0.587, 0.8492, 0.8031], ["Y", 0.8459, 0.1353, 0.8414], ["O", 0.1661, 0.0638, 0.4318], ["O", 0.7358, 0.9262, 0.8671], ["O", 0.1127, 0.4421, 0.6867], ["Zn", 0.1946, 0.288, 0.8284], ["O", 0.3357, 0.2209, 0.3388], ["Zn", 0.0715, 0.4634, 0.8359], ["Zn", 0.1368, 0.1387, 0.3664], ["O", 0.8246, 0.6114, 0.5391], ["Zn", 0.1187, 0.6161, 0.5121], ["O", 0.3094, 0.9026, 0.4141], ["O", 0.0101, 0.8493, 0.8595], ["O", 0.4527, 0.415, 0.2166], ["Zn", 0.9511, 0.4927, 0.2475], ["O", 0.1126, 0.6566, 0.7794], ["O", 0.2138, 0.312, 0.2679], ["Zn", 0.7857, 0.9755, 0.2393], ["O", 0.742, 0.8088, 0.3883], ["Y", 0.862, 0.9526, 0.5992], ["O", 0.6417, 0.176, 0.8715], ["O", 0.5736, 0.2567, 0.2489], ["O", 0.8089, 0.2982, 0.6737], ["O", 0.6251, 0.0021, 0.5195], ["O", 0.4074, 0.1485, 0.4996], ["O", 0.3837, 0.6088, 0.6383], ["Y", 0.1585, 0.0357, 0.6691], ["O", 0.0463, 0.9611, 0.3307], ["O", 0.3164, 0.9167, 0.5633], ["Zn", 0.4652, 0.3899, 0.6205], ["O", 0.3256, 0.2032, 0.6225], ["O", 0.5852, 0.6602, 0.4718], ["Y", 0.4772, 0.8491, 0.5718], ["O", 0.9831, 0.0436, 0.2231], ["Y", 0.7809, 0.7551, 0.8554], ["Zn", 0.0822, 0.3835, 0.4364], ["O", 0.9019, 0.5828, 0.694], ["O", 0.0185, 0.897, 0.7367], ["O", 0.0136, 0.1096, 0.7996], ["O", 0.4824, 0.4388, 0.546], ["Y", 0.3327, 0.5507, 0.7292], ["O", 0.7098, 0.0453, 0.7667], ["Zn", 0.6556, 0.6271, 0.5367], ["O", 0.5975, 0.1735, 0.3739], ["O", 0.434, 0.7488, 0.857], ["Zn", 0.346, 0.7397, 0.433], ["O", 0.2595, 0.5472, 0.4107], ["O", 0.5076, 0.5868, 0.3225], ["Y", 0.3587, 0.4896, 0.4874], ["Zn", 0.9714, 0.8125, 0.5261], ["Y", 0.8275, 0.4982, 0.615], ["O", 0.6938, 0.4931, 0.3312], ["Zn", 0.0455, 0.2751, 0.2433], ["Zn", 0.7289, 0.224, 0.7424], ["O", 0.3326, 0.9489, 0.8078], ["O", 0.7781, 0.0324, 0.3143], ["Y", 0.4334, 0.2177, 0.417], ["Zn", 0.686, 0.1579, 0.6213], ["O", 0.1596, 0.6155, 0.2431], ["O", 0.6476, 0.7855, 0.5715], ["Y", 0.0863, 0.8421, 0.398], ["O", 0.6478, 0.5288, 0.6403], ["O", 0.0667, 0.5949, 0.5893], ["O", 0.841, 0.1274, 0.4435], ["O", 0.6384, 0.0099, 0.2175], ["Zn", 0.9715, 0.261, 0.6555], ["O", 0.0747, 0.7363, 0.3212], ["Zn", 0.0108, 0.6853, 0.8382], ["Y", 0.1561, 0.0077, 0.8047], ["Zn", 0.0605, 0.7478, 0.7236], ["Y", 0.5802, 0.806, 0.3277], ["O", 0.6522, 0.5296, 0.8837], ["Y", 0.4142, 0.9585, 0.7169], ["O", 0.0993, 0.7786, 0.4861], ["Y", 0.6517, 0.5606, 0.2588], ["Y", 0.3003, 0.4248, 0.3462], ["O", 0.9079, 0.9477, 0.5108], ["Zn", 0.2504, 0.8075, 0.2752], ["O", 0.4212, 0.7737, 0.7494], ["O", 0.0674, 0.272, 0.3713], ["Y", 0.6992, 0.8938, 0.4629], ["Y", 0.8583, 0.9702, 0.7355], ["O", 0.318, 0.105, 0.729], ["O", 0.6986, 0.3003, 0.5677], ["O", 0.482, 0.4756, 0.7312], ["Zn", 0.6558, 0.306, 0.3174], ["O", 0.5982, 0.2723, 0.7772], ["O", 0.2259, 0.9606, 0.241], ["O", 0.1385, 0.3086, 0.4957], ["O", 0.4114, 0.4057, 0.4176], ["Zn", 0.4683, 0.1318, 0.8291], ["O", 0.7062, 0.7719, 0.7783], ["Zn", 0.7064, 0.2108, 0.2225], ["O", 0.9642, 0.518, 0.8781], ["Zn", 0.4671, 0.9774, 0.3646], ["Zn", 0.147, 0.7978, 0.6036], ["O", 0.3307, 0.2226, 0.8289], ["O", 0.5319, 0.8617, 0.4042], ["Zn", 0.9778, 0.472, 0.7304], ["Zn", 0.8669, 0.9279, 0.3385], ["Y", 0.8332, 0.2026, 0.3664], ["O", 0.8193, 0.605, 0.7995], ["Zn", 0.2948, 0.9409, 0.4881], ["O", 0.8746, 0.3882, 0.32], ["O", 0.8886, 0.3428, 0.7911], ["Zn", 0.5857, 0.6804, 0.6373], ["Y", 0.7206, 0.6174, 0.7257], ["H", 0.9995, 0.0586, 0.1861], ["H", 0.3715, 0.4264, 0.2231], ["H", 0.5581, 0.9649, 0.2419], ["H", 0.2007, 0.6051, 0.2114], ["H", 0.6187, 0.1382, 0.9063], ["H", 0.4644, 0.8073, 0.8876], ["H", 0.5568, 0.4846, 0.8961], ["H", 0.0791, 0.3295, 0.9158]]}, "definitions": "The barrier for holes is the channel's valence edge less the insulator's, and that for electrons is the insulator's conduction edge less the channel's. By our own rule, the glass's valence edge passes over one filled level for every 20 anions, which in oxides usually puts it 0.2 to 0.7 eV under the highest, and with nitrogen can put it further. Its conduction edge passes over up to as many empty levels that are spread over fewer than ten atoms.", "run_times": ["r²SCAN and HSE06 on the channel in our DFT code, 2 runs (3 to 12 atoms): 22 to 28 s each on 16 vCPUs (AMD EPYC, Intel Xeon).", "melt, quench and vibrations of the glass with PET-MAD, 6 runs (121 atoms): 2,053 to 3,051 s each on 4 vCPUs (AMD EPYC).", "r²SCAN relaxation of the glass in our DFT code, 6 runs (121 atoms): 161 to 612 s each on 16 vCPUs (AMD EPYC).", "levels of the glass in our DFT code, once with HSE06 and twice with dielectric-dependent PBE0, 6 runs (121 atoms): 383 to 697 s each on 16 vCPUs (AMD EPYC, Intel Xeon).", "melt and quench of the film with PET-MAD, 16 runs (144 atoms): 1,755 to 3,097 s each on 4 vCPUs (AMD EPYC, Intel Xeon).", "relaxation of the sheet on the film with PET-MAD and D3, 16 runs (180 atoms): 437 to 647 s each on 4 vCPUs (AMD EPYC, Intel Xeon).", "r²SCAN+rVV10 relaxation of the stack in our DFT code, 16 runs (180 atoms): 72 to 144 s each on 16 vCPUs (AMD EPYC, Intel Xeon)."]}